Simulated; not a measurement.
{"formula": "SnVBr4", "space_group": "P2/m", "property": "refractive index and optical absorption", "method": {"name": "r²SCAN+U+rVV10 by independent particles, moved to HSE06's gap, without excitons, local fields, phonons or spin–orbit coupling", "program": "dft", "known_error": "We have no test on magnets, and in our tests on 54 other crystals with direct gaps over 1.2 eV, it missed the refractive index measured below the gap by 3% on average."}, "notes": ["In a magnet one shift for all transitions is crude, and those within an ion's own shell, which colour many such crystals, are missing. Local fields would lower the index and the absorption most for light polarised perpendicular to its layers. In our tests on four layered semiconductors, that index less the one within the layers was 0.2 to 0.6 too high, so a large birefringence may be half the real one, and a small one many times too small or of the wrong sign.", "The onsets share the error of HSE06's gap. In our tests on 44 magnetic insulators of 3d metals, HSE06 missed the measured gap, mostly an edge of absorption, by 0.7 eV on average, and was usually too wide.", "Coordinates of k are in the reciprocal axes of the conventional cell.", "The remaining notes are on the crystal's structure and ground state.", "In our tests on five chlorides and bromides, the gap in r²SCAN with a U was up to 1.5 eV too narrow.", "r²SCAN+U+rVV10 can choose the wrong magnetic order, or give one to a crystal that really has none."], "caution": "The crystal's structure or ground state is in some doubt; see the notes after the results.", "structure": {"cell": {"a": 6.217, "b": 3.975, "c": 7.21, "beta": 91.92}, "sites": [["Sn", "1a", 0, 0, 0], ["V", "1f", 0, 0.5, 0.5], ["Br", "2m", 0.2377, 0, 0.3632], ["Br", "2n", 0.2632, 0.5, 0.8022]], "relaxed_in": "r²SCAN+U+rVV10 (U = 1 eV on V)", "starting_structure": "a calculated one from the Open Quantum Materials Database"}, "values": {"refractive_index_at_long_wavelengths": 2.17, "electronic_permittivity": 4.72, "refractive_index_at_589_nm": 2.28, "refractive_index_at_589_nm_by_polarisation": {"nearly perpendicular to the bc plane": 2.19, "along b": 2.29, "at 8° from c": 2.36}, "birefringence_at_long_wavelengths": 0.15, "birefringence_at_589_nm": 0.169, "abbe_number": null, "onset_of_direct_absorption_at_1_per_μm_eV": 3.05, "onset_above_band_gap_eV": 0.36, "onset_of_direct_absorption_at_10_per_μm_eV": 4.0, "direct_absorption_at_589_nm_per_μm": 0, "efficiency_of_an_ideal_solar_cell_0.5_μm_thick_by_direct_absorption_percent": 5.0}, "ground_state": {"method": "r²SCAN+U+rVV10", "program": "dft", "energy_above_hull_meV_per_atom": 53, "magnetic_order": "ferromagnetic", "kind_of_order_is_decided_in_this_method": false}, "notes_on_the_results": {"notes": ["Every transition is moved up by 0.59 eV, which makes the least direct gap 2.69 eV, as in HSE06. That is also its band gap.", "The transition across r²SCAN+U+rVV10's least direct gap, at the zone-boundary point k = (0.5, 0, 0), is weak: its Kane energy 2|p|²/m is 0.15 eV, as a mean over polarisations. The first transition at that point whose mean Kane energy is 1 eV or more lies 2.50 eV higher.", "Direct absorption that is under 1 per μm, but can still matter in a thick piece, begins at the least direct gap of 2.69 eV.", "Some polarisation reaches 1 per μm at 2.78 eV, and at 3.42 eV all of them do, a spread of 0.64 eV. The first polarisation lies at 27° from a and the last at 35° from c, 80° apart.", "Up to 10 eV, the mean ε₂, smoothed by 0.1 eV, has peaks of 8.1 at 5.8 eV and 7.0 at 7.0 eV.", "The mean index rises by 0.0963 from 656 to 486 nm, for an Abbe number of 13.3, which doesn't count, since the crystal absorbs at or near those wavelengths.", "Sunlight (AM1.5G) offers 4.1 mA/cm² above the band gap of 2.69 eV, of which a film 500 nm thick on a mirror, with no reflection at its front, absorbs 2.3. With only the radiative loss of a perfect absorber with that gap, a film's efficiency would be 5.0%.", "The remaining notes are on the crystal's structure and ground state.", "The magnetic order is undecided, since the lowest states are too close to rank with confidence.", "The gap depends on the order: in r²SCAN+U+rVV10 and on the same k-points, another state, with opposed spins and no net moment, has a gap that is 0.18 eV wider."]}, "run_times": {"this_property": ["HSE06 single point with band energies (6 atoms, 48 k-points, bands at 6 k-points, spin-polarised): 29 s on 16 vCPUs (Intel Xeon).", "r²SCAN+U+rVV10 single point with independent-particle optics (6 atoms, 224 k-points, 112-point k-mesh for the optics, 66 bands, k·p interpolation between the k-points, spin-polarised): 29 s on 16 vCPUs (Intel Xeon).", "r²SCAN+U+rVV10 single point with independent-particle optics (6 atoms, 224 k-points, 1 k-point for the optics, 17 empty bands, spin-polarised): 19 s on 16 vCPUs (Intel Xeon).", "Together these used 21 vCPU-minutes."]}}